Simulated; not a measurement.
{"step": "Ni(CH2CHCH2)(Cp)* → Ni(CH2CHCH2)* + (Cp)*", "covered_by": "CH3CH(CH2)CH3*, 2 in the cell, or 2.1 a nm²", "abbreviations": {"CH3CH(CH2)CH3": "isobutyl, C4H9", "Cp": "cyclopentadienyl, C5H5"}, "face": "NiAl(110)", "about": "Part of a network of reactions for the thermal atomic layer deposition of NiAl on itself. The slab was cut from the crystal at rev-vdW-DF2's lattice (a = 2.881 Å), and is 6.2 Å thick, with its lowest 50% of atoms held and Al and Ni outermost. In rev-vdW-DF2 it had the lowest surface energy of 8 endings of 5 low-index faces that aren't polar, each in its smallest cell, at chemical potentials midway between those of the film's equilibria with its two neighbouring solids. In rev-vdW-DF2's tests of this slab with Cl, CO and an adatom, a finer k-mesh than the energies' moved an energy of adsorption by up to 0.02 eV (1.2%), a wider cell (where the site was the same) by 0.01 eV (1.1%), and more held layers by 0.04 eV (2.9%), where the percentages are of those energies' mean size.", "method": "Plane-wave PAW DFT in our DFT code. rev-vdW-DF2 made the structures and vibrations, from starts that learned potentials proposed, and r²SCAN+rVV10, optB88-vdW and RPBE are single points on those structures. optB88-vdW is close kin to rev-vdW-DF2, so their agreement shows little. RPBE has no dispersion, so it binds large fragments too weakly, to the slab and to each other. A star marks what is adsorbed. Energies are electronic, with no zero-point energy unless they say so. PET-MAD ran with D3 dispersion. The slab is Al32Ni32, with its lowest 32 atoms held, in a cell of 0.94 nm² by 27.5 Å, with a dipole correction. Its k-mesh is 2×2 shifted for structures and 3×3 for energies, which are extrapolated from a Gaussian smearing of 0.2 eV. Each energy had a search for lower electronic states. rev-vdW-DF2's also tested for a magnet, and the other methods have spin only where it found one. In a bond or a structure the slab's atoms are marked (s) and the layer's (l), and z is from the slab's highest atom under the layer alone. Atoms count as bonded within 1.22 times the sum of their covalent radii plus 0.1 Å, and hollows of different stacking aren't told apart. Wavenumbers are with the slab held still, so by the reduced mass the stretch of a bond to one of its atoms is too low, by up to about half where that atom is much the lighter. The layer is held still too, so the stretch of a heavy atom's bond to one of its light atoms can be several times too low. The layer's copies are spectators, and whatever the equation names is added to them. Every structure has that same count, which stay whole on the slab but are arranged anew, and its energy is taken against the layer alone, as its own search arranged it, which needn't be the lowest way. What is added can squeeze the spectators into the rest of a small cell, which can cost more than on a wide face at this coverage. Only a metal atom that is added, bare or in a complex, may bond to spectators, and not if one of its ligands is their like. Any other bond to one counts as another species, and so as another step. Whether such a layer would form, or last at a process's temperature, isn't tested here. Each reactant and product is at its lowest found, in a cell of its own with the whole layer. But Ni(CH2CHCH2)(Cp)* was sought by landing the free molecule, so a lower form may lie behind a barrier. A path may pass through such a form, and the values still count from the given one.", "the_layer_alone_in_rev-vdW-DF2": {"copies_by_their_bonds": {"C to 1 Al": 2}}, "search": "The learned potential PET-MAD began 32 scans, tried tops in 128 further arrangements of the spectators, and refined the lowest. DFT tried 3 of its lowest paths, and a lower one may exist. Moves between sites, of the spectators too, are taken to be faster than the step.", "known_errors": ["Against 15 barriers of small molecules on Ru, Rh, Ir and NiAl, derived from measurements (three are those of functionals that match molecular beams, one of them RPBE), the mean absolute error was 0.41 eV (46% of the mean size) in rev-vdW-DF2, 0.50 (55%) in r²SCAN+rVV10, 0.35 (39%) in optB88-vdW and 0.16 (18%) in RPBE. On average rev-vdW-DF2 put the 7 from the gas 0.56 eV (77%) too low, the 5 splittings on the surface 0.29 eV (31%) too low and the 3 recombinations 0.28 eV (22%) too high. In rev-vdW-DF2, 29 differences between them of over 0.2 eV (0.87 on average) were 58% off, and 86% had the right sign. So rev-vdW-DF2 missed our pass mark (0.2 eV and 25%, with differences under 50% off and 85% right in sign). RPBE met it. Trends between faces are barely tested. No measured case had a halogen, a precursor or a large ligand, or was on Mo or a silicide.", "In all 26 whole reactions that were checked against tabulated enthalpies (of metal halides, carbonyls and RuO₄), all four methods put the way from the gaseous precursor to the film too far uphill, by a mean 1.6 to 1.9 eV a molecule (47% to 57% of the mean size). Their spread doesn't show this error, and how it's shared among the steps is unknown.", "That check is of clean faces. Among spectators only two values were checked, water's binding among O on Ru and CO's barrier to burning among O on Rh (with 0.44 of a layer, against the measured 0.5), and the mean absolute error was 0.18 eV (20% of the mean size) in rev-vdW-DF2, 0.33 (37%) in r²SCAN+rVV10, 0.18 (21%) in optB88-vdW and 0.27 (30%) in RPBE. These are too few for a pass.", "A lower arrangement may exist. A fragment that is no step's reactant has seldom had such a start.", "Of 161 random states and tops on covered faces, a search twice as long from another seed found one lower by over 0.1 eV for 29 (18%), by 1.12 eV at most, and only a higher one for 25. It found one for 1 of the 2 that had none.", "In 14 random cases with no spin in the narrower cells, VASP's r²SCAN+rVV10 gave the saddles' heights over their two ends within 0.008 eV of this program's on average (1.0% of their mean size), and 0.04 eV at worst."], "outcome": "The top is a saddle that was converged on DFT's forces, with a negative curvature along its mode. DFT relaxations from its two sides gave the structures before and after it. Those could stop at 0.05 eV/Å, so either may be a shelf and no true minimum. It's the highest point of a path of several stages, not all of which DFT followed. The reactants are still whole on both sides of this saddle, so it only changes how they're bound. ", "top_above_the_reactants_eV": {"covered": {"rev-vdW-DF2": 0.85, "r²SCAN+rVV10": 0.93, "optB88-vdW": 0.82, "RPBE": 1.34, "range": "0.52 eV, 53% of their mean size (0.11 eV without RPBE)"}, "clean": {"rev-vdW-DF2": 1.27, "r²SCAN+rVV10": 1.32, "optB88-vdW": 1.29, "RPBE": 1.77}}, "top_above_the_free_molecule_eV": {"covered": {"rev-vdW-DF2": 0.14, "r²SCAN+rVV10": 0.09, "optB88-vdW": -0.06, "RPBE": 2.0, "range": "2.06 eV, 360% of their mean size (0.20 eV without RPBE)", "signs": "differ"}, "clean": {"rev-vdW-DF2": 0.66, "r²SCAN+rVV10": 0.66, "optB88-vdW": 0.6, "RPBE": 1.95}}, "rise_of_the_top_from_the_clean_face_eV": {"rev-vdW-DF2": -0.53, "r²SCAN+rVV10": -0.56, "optB88-vdW": -0.66, "RPBE": 0.06, "range": "0.72 eV, 159% of their mean size (0.13 eV without RPBE)", "signs": "differ, but only by RPBE's"}, "rates": {"about": "By transition-state theory, at kT/h over the highest in free energy of the top and the two sides, with no tunnelling, diffusion or count of equivalent paths. Where two fragments meet, a constant is per site, and is to be multiplied by both coverages. The adsorbate's atoms vibrate harmonically on a rigid slab, with imaginary modes and those under 50 cm⁻¹ raised to that, which understates the entropy of what is loosely bound. They leave out the layer's own vibrations and the entropy of its arrangements. The products apart have no energy here, so no rise to them is counted.", "°C": [200, 300, 400], "forward": {"rev-vdW-DF2_zero_point_change_to_the_top_eV": -0.05, "rev-vdW-DF2_prefactor_over_the_top_at_300_°C_per_s": "2.4e+12", "log10_rate_constant_per_s": {"rev-vdW-DF2": [3.9, 5.4, 6.5], "r²SCAN+rVV10": [3.0, 4.6, 5.8], "optB88-vdW": [4.1, 5.6, 6.7], "RPBE": [-1.4, 1.0, 2.8], "range": [5.5, 4.6, 3.9], "range_without_RPBE": [1.1, 1.0, 0.9]}}, "from_the_gas": {"about": "Of an ideal gas that is trapped at every collision, and then either leaves or takes this step, on 15 sites a nm². It assumes a free way to where the path begins, which may be a ready hole in the layer, so the real chance may be orders of magnitude lower.", "collisions_per_site_and_s_at_10_Pa": [6300.0, 5700.0, 5300.0], "log10_chance_per_collision_if_the_way_in_is_free": {"rev-vdW-DF2": [-6.2, -5.9, -5.5], "r²SCAN+rVV10": [-5.8, -5.5, -5.2], "optB88-vdW": [-4.1, -4.1, -4.1], "RPBE": [-26.1, -22.3, -19.5], "range": [22.0, 18.2, 15.4], "range_without_RPBE": [2.1, 1.8, 1.4]}}}, "in_rev-vdW-DF2": {"apart": {"Ni(CH2CHCH2)(Cp)*": "it lies clear of the slab"}, "along_the_path": {"before": {"eV_against_the_top_on_the_structures_mesh": -0.82, "parting_Ni1–C16_Å": 2.09, "bonded": "it lies clear of the slab"}, "top": {"eV_against_the_top_on_the_structures_mesh": 0.0, "parting_Ni1–C16_Å": 2.01, "bonded": "Ni to 1 Al"}, "after": {"eV_against_the_top_on_the_structures_mesh": -0.35, "parting_Ni1–C16_Å": 2.08, "bonded": "Ni to 1 Al and 2 Ni"}}, "at_the_top": {"bonds_to_the_slab_Å": {"Ni1–Al(s)": [2.65]}, "own_bonds_Å": {"Ni1–C2": 2.12, "Ni1–C5": 2.0, "C2–C5": 1.4, "Ni1–C7": 2.05, "C5–C7": 1.42, "C10–C12": 1.39, "Ni1–C14": 2.27, "C12–C14": 1.43, "Ni1–C16": 2.01, "C14–C16": 1.43, "Ni1–C18": 2.29, "C10–C18": 1.43, "C16–C18": 1.43}, "bader_charge_e": -0.17, "bader_charges_e": {"Ni1": 0.32, "C2": -0.12, "C5": -0.07, "C7": -0.15, "C10": -0.05, "C12": -0.05, "C14": -0.11, "C16": -0.2, "C18": -0.11}, "work_function_eV": {"the_layer_alone": 4.45, "with_it": 3.88}, "wavenumbers_cm-1": "86i 44 59 68 84 88 101 125 148 177 194 281 304 344 389 476 565 594 629 697 715 768 792 806 808 841 858 867 872 904 950 970 1004 1008 1032 1035 1107 1193 1219 1231 1306 1322 1370 1381 1431 1435 1485 2950 2973 3031 3059 3103 3116 3124 3128 3129 3133", "to_the_nearest_spectators_Å": ["H8–H(l) 2.12", "H4–H(l) 2.25"], "structure_Å": "Ni1 0.00 0.00 2.28; C2 1.83 -0.50 3.22; H3 2.43 -0.70 2.33; H4 2.28 0.17 3.96; C5 0.76 -1.32 3.59; H6 0.33 -1.21 4.59; C7 0.05 -2.03 2.59; H8 -0.90 -2.50 2.84; H9 0.61 -2.51 1.78; C10 -1.43 0.67 4.63; H11 -1.83 0.08 5.46; C12 -0.29 1.47 4.68; H13 0.35 1.62 5.54; C14 -0.06 1.99 3.36; H15 0.70 2.73 3.10; C16 -1.17 1.62 2.54; H17 -1.52 2.19 1.67; C18 -1.94 0.68 3.30; H19 -2.86 0.21 2.96; Al(s) -0.99 0.51 -0.13; H(l) -2.98 -2.39 2.48; H(l) 3.73 1.61 3.01"}}, "notes": ["On the clean face, the saddle's mode hardly changes the reacting Ni–C distance, so it's mainly another motion, such as a turn, a slide or an approach to the slab.", "The two faces' tops are bound in unlike ways, so their difference includes a change of path.", "In RPBE the reactant lies above the free molecule at this structure, so barriers and rates from that state mean little there."], "run_times": ["a search for a fragment's layers with the learned potential PET-MAD (168 atoms): 4,151 s on 16 vCPUs (AMD EPYC).", "anneals by molecular dynamics, and relaxations with a learned potential, and not DFT (90 atoms): 114 s on one shared H100.", "relaxations with a learned potential, and not DFT (90 atoms): 2 s on one shared H100.", "rev-vdW-DF2 relaxation of a slab in our DFT code, 4 runs (90 atoms): 91 to 186 s each on 16 vCPUs (AMD EPYC).", "rev-vdW-DF2 single point on a slab in our DFT code, with a search for lower electronic states, 4 runs (90 to 109 atoms): 24 to 271 s each on 16 vCPUs (AMD EPYC).", "a search for a fragment's poses with the learned potential PET-MAD (83 atoms): 592 s on 16 vCPUs (AMD EPYC).", "a search for a step's saddles with the learned potential PET-MAD, 2 runs (83 to 109 atoms): 1,768 to 2,838 s each on 16 vCPUs (AMD EPYC, Intel Xeon).", "a search for a fragment's poses among spectators with the learned potential PET-MAD (109 atoms): 585 s on 16 vCPUs (AMD EPYC).", "rev-vdW-DF2 search for a saddle and its ends in our DFT code, with the learned potential PET-MAD choosing the steps (109 atoms): 4,041 s on 16 vCPUs (Intel Xeon).", "r²SCAN+rVV10 single point on a slab in our DFT code, with a search for lower electronic states, 2 runs (90 to 109 atoms): 124 to 375 s each on 16 vCPUs (AMD EPYC, Intel Xeon).", "optB88-vdW single point on a slab in our DFT code, with a search for lower electronic states, 2 runs (90 to 109 atoms): 38 to 86 s each on 16 vCPUs (AMD EPYC, Intel Xeon).", "RPBE single point on a slab in our DFT code, with a search for lower electronic states, 2 runs (90 to 109 atoms): 28 to 87 s each on 16 vCPUs (AMD EPYC, Intel Xeon).", "rev-vdW-DF2 force constants of an adsorbate by finite differences in our DFT code, 4 runs (109 atoms): 430 to 1,159 s each on 16 vCPUs (AMD EPYC, Intel Xeon)."]}